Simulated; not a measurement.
{"formula": "BaAg2SnTe3Se", "space_group": "P1", "property": "piezoelectric response", "method": {"name": "r²SCAN+rVV10, from the Berry phases and stresses of strained cells, the Born charges and the vibrations at Γ, at 0 K, with the response to a field in r²SCAN", "program": "dft", "known_error": "In our tests of r²SCAN on three crystals like wurtzite, d₃₃ was 2 to 20% from the measured one, and a soft crystal's coefficients, or those whose electrons' and atoms' parts largely cancel, can be much further off."}, "notes": ["The coefficients are the independent ones of one domain, in Voigt's notation, with x along a and y in the plane of a and b. e is for a held strain, and d for a free crystal. Both change sign in the inverted crystal.", "The values leave out spin–orbit coupling.", "The remaining notes are on the crystal's structure and ground state.", "r²SCAN+rVV10 puts Cu's and Ag's filled d levels too high, so such a compound's gap is typically 0.6 to 1.1 eV too narrow, and can close."], "caution": "Some of these results are doubtful; see the notes after them.", "structure": {"cell": {"a": 6.913, "b": 6.9, "c": 6.987, "alpha": 109.08, "beta": 115.9, "gamma": 102.51}, "sites": [["Ag", "1a", 0, 0, 0], ["Ag", "1a", 0.3768, 0.4158, 0.1493], ["Ba", "1a", 0.1834, 0.7509, 0.5073], ["Sn", "1a", 0.7131, 0.2148, 0.5096], ["Te", "1a", 0.1007, 0.5967, 0.916], ["Te", "1a", 0.3176, 0.267, 0.4892], ["Te", "1a", 0.6687, 0.2114, 0.0964], ["Se", "1a", 0.7298, 0.8581, 0.5378]], "relaxed_in": "r²SCAN+rVV10", "starting_structure": "a calculated one from the Open Quantum Materials Database"}, "values": {"largest_longitudinal_e_C_per_m2": null, "largest_longitudinal_d_pC_per_N": null, "largest_shear_d_pC_per_N": null, "size_of_hydrostatic_d_pC_per_N": null, "largest_longitudinal_g_mV_m_per_N": null, "largest_thickness_coupling_k2_percent": null, "largest_shear_thickness_coupling_k2_percent": null, "largest_clamped_film_e31f_C_per_m2": null, "largest_harvesting_figure_GPa": null, "e_C_per_m2": null, "d_pC_per_N": null}, "ground_state": {"method": "r²SCAN+rVV10", "program": "dft", "energy_above_hull_meV_per_atom": 40, "magnetic_order": "none"}, "notes_on_the_results": {"notes": ["The numbers that follow are only as calculated, and are too unsure to count as results. In r²SCAN+rVV10 the least direct gap is only 0.23 eV, under our limit of 0.3 eV, below which the response to a field may not be converged.", "Piezoelectric stress coefficients, with x along a and y in the plane of a and b: e₁₁ = 0.09, e₁₂ = 0.09, e₁₃ = 0.17, e₁₄ = 0.10, e₁₅ = −0.18, e₁₆ = −0.31, e₂₁ = 0.09, e₂₂ = −0.10, e₂₃ = 0.24, e₂₄ = −0.03, e₂₅ = 0.09, e₂₆ = 0.03, e₃₁ = −0.09, e₃₂ = −0.03, e₃₃ = 0.09, e₃₄ = −0.09, e₃₅ = 0.06 and e₃₆ = 0.06 C/m².", "Elastic constants, with the atoms free and no field: C₁₁ = 47.8, C₁₂ = 19.6, C₁₃ = 19.7, C₂₂ = 50.7, C₂₃ = 21.6, C₃₃ = 50.3, C₄₄ = 14.2, C₅₅ = 12.3 and C₆₆ = 11.8 GPa, among others.", "The longitudinal e is largest in size along (x, y, z) = (−0.76, 0.50, 0.42), at −0.46 C/m². Of that, 0.00 comes from the electrons with the atoms held, and −0.46 from the atoms' shifts.", "A plate's most nearly longitudinal thickness vibration has a coupling k² of up to 3.2%, with the plate's normal along (x, y, z) = (−0.65, 0.52, 0.55). Along it, the static permittivity with the cell held is 15.7, and the stiffness against stretching is 39 GPa. A shear thickness vibration's k² is up to 13.6%, with the normal along (x, y, z) = (−0.96, 0.11, 0.25). Its motion is along (x, y, z) = (0.28, 0.78, 0.57), with an e of 0.35 C/m² in size and a stiffness at zero field of 5.6 GPa. The static permittivity along that normal is 15.8.", "In a film that its substrate holds in the plane, the transverse coefficient e₃₁,f, which is the charge on its faces for a stretch in the plane, is up to 0.59 C/m² in size, with the film's normal along (x, y, z) = (−0.78, 0.37, 0.50). With that normal, e₃₁,f is +0.59 C/m² for a stretch along (x, y, z) = (0.62, 0.37, 0.69), against +0.37 for one across that. Of the +0.59, −0.16 comes from the electrons with the atoms held, and +0.75 from the atoms' shifts. The harvesting figure e₃₁,f²/ε is up to 2.3 GPa, with the normal along (x, y, z) = (−0.77, 0.36, 0.53), where the film's relative permittivity is 16.9.", "In size, the largest longitudinal d is 31.4 pC/N, along (x, y, z) = (−0.65, 0.58, 0.49). The largest voltage coefficient g of a plate with electrodes on its faces, which is d over the free crystal's permittivity, both along its normal, is 197 mV m/N, along (x, y, z) = (−0.61, 0.59, 0.53). The largest shear coefficient of any cut is 66.4 pC/N in size, with the field along (x, y, z) = (−0.97, 0.14, 0.22), and the shear in a plane that contains the field. The hydrostatic coefficient, which is the polarisation that an equal pressure on all sides gives, is 4.2 pC/N in size.", "The remaining notes are on the crystal's structure and ground state.", "The crystal's relaxation moved far from the starting structure."]}, "run_times": {"this_property": ["r²SCAN+rVV10 finite-difference Γ-point phonons with their ground state (8 atoms, 180 k-points): 6.6 min on 16 vCPUs (Intel Xeon).", "r²SCAN DFPT permittivity and Born charges with their ground state (8 atoms, 180 k-points, further k-points of its own for the field's response): 3.6 min on 16 vCPUs (Intel Xeon).", "r²SCAN+rVV10 single point with Berry-phase polarisation, 13 runs (8 atoms, 7×7×7 k-mesh): 27 to 60 s each on 16 vCPUs (Intel Xeon), summing to 8.8 min.", "Together these used 5.1 vCPU-hours."]}}